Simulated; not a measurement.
{"formula": "Sm3CuSnS7", "space_group": "P6_3", "property": "Raman spectrum", "method": {"name": "harmonic modes at Γ, from force constants, Born charges and Raman tensors by perturbation theory in r²SCAN, with Placzek's formula for a powder's areas at 532 nm and 300 K, off resonance", "program": "Our DFT code, with our own scripts for the modes, their symmetries and their areas", "known_error": "In our tests on 40 insulators, half of 110 measured Raman lines were met within 1.4%, and nine in ten within 7%; the line of largest area was the one that is measured strongest in 8 of 10 crystals (whose spectra we took from memory), and no efficiency was set against a measured one."}, "notes": ["Strongest means of largest area. Widths aren't calculated, and a narrow line may stand taller.", "Only a few kinds of bond are examined in naming a mode's motion, so it may also stretch others.", "Copper's filled 3d levels lie too high in r²SCAN, which often makes the gap far too narrow, so the electrons' response may be several times too large.", "Our tests of these vibrations against measurement had no crystal with a partly filled 4f shell in the core.", "Stability away from Γ wasn't calculated.", "The values leave out spin–orbit coupling.", "The remaining notes are on the crystal's structure and ground state.", "Sm is calculated as trivalent, with its 4f electrons held in the core, so their moment and levels are left out. Its PAW file is pslibrary's, regenerated with an added f projector that was set by agreement with VASP.", "Sm's empty 4f level may really lie below the conduction band, and narrow the gap.", "r²SCAN puts Cu's and Ag's filled d levels too high, so such a compound's gap is typically 0.6 to 1.1 eV too narrow, and can close.", "The ground state's values with spin–orbit coupling are our DFT code's without it, plus the changes that VASP finds in r²SCAN, since our DFT code can't add it with our PAW files that hold 4f electrons in the core."], "caution": "Some of these results are doubtful; see the notes after them.", "values": {"lines_allowed_by_symmetry": 34, "strongest_line_cm-1": 347, "strongest_line_percent_of_area": 48, "strongest_line_efficiency_1e-9_per_cm_per_sr": 2900, "total_efficiency_1e-9_per_cm_per_sr": 6000, "lines": [{"frequency_cm-1": 41, "symmetry": "A", "area_percent_of_strongest": null, "kinetic_energy_and_motion": "Sm 85%"}, {"frequency_cm-1": 70, "symmetry": "E2", "area_percent_of_strongest": "<1", "kinetic_energy_and_motion": "Sm 68%, S 16%"}, {"frequency_cm-1": 74, "symmetry": "A", "area_percent_of_strongest": 3, "kinetic_energy_and_motion": "Cu 86%"}, {"frequency_cm-1": 75, "symmetry": "E1", "area_percent_of_strongest": "<1", "kinetic_energy_and_motion": "Sm 77%"}, {"frequency_cm-1": 79, "symmetry": "E2", "area_percent_of_strongest": "<1", "kinetic_energy_and_motion": "Sm 49%, Sn 38%"}, {"frequency_cm-1": 88, "symmetry": "E1", "area_percent_of_strongest": "<1", "kinetic_energy_and_motion": "Sn 47%, Sm 32%, S 17%"}, {"frequency_cm-1": 94, "symmetry": "E2", "area_percent_of_strongest": 1, "kinetic_energy_and_motion": "Sm 83%"}, {"frequency_cm-1": 100, "symmetry": "E2", "area_percent_of_strongest": "<1", "kinetic_energy_and_motion": "Sm 51%, S 23%"}, {"frequency_cm-1": 105, "symmetry": "E1", "area_percent_of_strongest": "<1", "kinetic_energy_and_motion": "Sm 63%, Cu 23%"}, {"frequency_cm-1": 113, "symmetry": "E2", "area_percent_of_strongest": "<1", "kinetic_energy_and_motion": "Cu 48%, S 29%, Sm 19%"}, {"frequency_cm-1": 119, "symmetry": "A", "area_percent_of_strongest": 3, "kinetic_energy_and_motion": "Sn 49%, Sm 26%, S 25%"}, {"frequency_cm-1": 120, "symmetry": "E1", "area_percent_of_strongest": 9, "kinetic_energy_and_motion": "Sm 46%, Cu 29%, S 25%"}, {"frequency_cm-1": 152, "symmetry": "A", "area_percent_of_strongest": 9, "kinetic_energy_and_motion": "Sm 92%"}, {"frequency_cm-1": 183, "symmetry": "A", "area_percent_of_strongest": 1, "kinetic_energy_and_motion": "S 90%"}, {"frequency_cm-1": 184, "symmetry": "E2", "area_percent_of_strongest": 2, "kinetic_energy_and_motion": "S 84%"}, {"frequency_cm-1": 185, "symmetry": "E1", "area_percent_of_strongest": 11, "kinetic_energy_and_motion": "S 87%"}, {"frequency_cm-1": 188, "symmetry": "A", "area_percent_of_strongest": 4, "kinetic_energy_and_motion": "S 75%, Sm 19%"}, {"frequency_cm-1": 198, "symmetry": "E1", "area_percent_of_strongest": 8, "kinetic_energy_and_motion": "S 90%"}, {"frequency_cm-1": 208, "symmetry": "E2", "area_percent_of_strongest": 5, "kinetic_energy_and_motion": "S 97%"}, {"frequency_cm-1": 210, "symmetry": "A", "area_percent_of_strongest": 3, "kinetic_energy_and_motion": "S 87%"}, {"frequency_cm-1": 213, "symmetry": "E1", "area_percent_of_strongest": 9, "kinetic_energy_and_motion": "S 93%"}, {"frequency_cm-1": 220, "symmetry": "E2", "area_percent_of_strongest": "<1", "kinetic_energy_and_motion": "S 91%"}, {"frequency_cm-1": 222, "symmetry": "E1", "area_percent_of_strongest": 4, "kinetic_energy_and_motion": "S 87%"}, {"frequency_cm-1": 229, "symmetry": "E2", "area_percent_of_strongest": 6, "kinetic_energy_and_motion": "S 93%"}, {"frequency_cm-1": 246, "symmetry": "A", "area_percent_of_strongest": "<1", "kinetic_energy_and_motion": "S 91%"}, {"frequency_cm-1": 273, "symmetry": "E2", "area_percent_of_strongest": "<1", "kinetic_energy_and_motion": "S 92%"}, {"frequency_cm-1": 285, "symmetry": "E1", "area_percent_of_strongest": "<1", "kinetic_energy_and_motion": "S 97%"}, {"frequency_cm-1": 313, "symmetry": "A", "area_percent_of_strongest": 2, "kinetic_energy_and_motion": "S 99%; stretches Cu–S"}, {"frequency_cm-1": 320, "symmetry": "E2", "area_percent_of_strongest": 3, "kinetic_energy_and_motion": "S 75%, Cu 23%; stretches Cu–S"}, {"frequency_cm-1": 321, "symmetry": "E1", "area_percent_of_strongest": "<1", "kinetic_energy_and_motion": "S 73%, Cu 26%; stretches Cu–S"}, {"frequency_cm-1": 347, "symmetry": "A", "area_percent_of_strongest": 100, "kinetic_energy_and_motion": "S 100%; stretches Sn–S"}, {"frequency_cm-1": 355, "symmetry": "E1", "area_percent_of_strongest": 6, "kinetic_energy_and_motion": "S 84%, Sn 16%; stretches Sn–S"}, {"frequency_cm-1": 362, "symmetry": "E2", "area_percent_of_strongest": 5, "kinetic_energy_and_motion": "S 81%, Sn 17%; stretches Sn–S"}, {"frequency_cm-1": 384, "symmetry": "A", "area_percent_of_strongest": 5, "kinetic_energy_and_motion": "S 81%, Sn 18%; stretches Sn–S"}], "optical_modes_by_where_symmetry_allows_them": {"Raman": "12E2", "Raman and infrared": "11A + 11E1", "neither Raman nor infrared": "12B"}, "mean_electronic_permittivity": 7.08}, "structure": {"cell": {"a": 9.921, "c": 6.256}, "sites": [["Sm", "6c", 0.1484, 0.3596, 0], ["Cu", "2a", 0, 0, 0.0981], ["Sn", "2b", "1/3", "2/3", 0.4317], ["S", "2b", "1/3", "2/3", 0.8114], ["S", "6c", 0.0851, 0.5645, 0.2585], ["S", "6c", 0.1103, 0.2574, 0.5715]], "relaxed_in": "r²SCAN", "starting_structure": "a calculated one from the Materials Project"}, "ground_state": {"method": "r²SCAN", "program": "our DFT code", "energy_above_hull_meV_per_atom": 0, "magnetic_order_without_4f_moments": "none"}, "notes_on_the_results": {"notes": ["Its lines under 50 cm⁻¹ aren't counted among the strongest, in the shares or in the efficiencies. They lie close to the laser's own line, and their areas go nearly as the inverse square of an unsure frequency. As calculated, and in percent of the strongest line above 50 cm⁻¹, the area is 2 at 41 cm⁻¹.", "In the vibration at 347 cm⁻¹, with the largest move of an atom taken as 0.1 Å, the first-order changes of length include +0.09 to +0.10 Å for Sn–S (2.38 to 2.40 Å long, and changing most at 2.38) and −0.04 to 0.00 Å for Sm–S (2.77 to 3.16 Å long, and changing most at 2.91).", "For the three strongest lines above 50 cm⁻¹, the sites with at least 15% of the kinetic energy are: S2 (68%) and S1 (31%) in the A line at 347 cm⁻¹; S3 (64%) and S2 (20%) in the E1 line at 185 cm⁻¹; Sm (46%), Cu (29%) and S3 (21%) in the E1 line at 120 cm⁻¹. An element's sites are numbered in the structure's order.", "With a least direct gap of only 1.95 eV in r²SCAN, the Raman strengths are rough, and in our test a gap of 1.2 eV gave ZnO the wrong strongest line. They grow fast as a gap narrows, so any error in the gap shows in them, and a laser of 2.33 eV that is near the real gap, or above it, gives other strengths, by resonance.", "Polar modes are given at their transverse frequencies, with only the Raman area that is scattered within about 15 cm⁻¹ of those. Their longitudinal and oblique waves scatter at other frequencies, up to 394 cm⁻¹, and are left out of the lines, the total and the shares."]}, "run_times": {"this_property": ["Our DFT code, r²SCAN DFPT Γ-point phonons, permittivity and Born charges with their ground state (24 atoms, 45 k-points, 288-point k-mesh for the field's response in a reduced basis): 22 min on 16 vCPUs (AMD EPYC).", "Our DFT code, r²SCAN DFPT Raman tensors and χ⁽²⁾ with their ground state (24 atoms, 36 k-points, 288-point k-mesh for the field's response in a reduced basis): 62 min on 32 vCPUs (AMD EPYC).", "Together these used 39 vCPU-hours."]}}